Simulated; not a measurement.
{"formula": "TaSe2", "space_group": "P6_3mc", "property": "band gap", "method": {"name": "HSE06, without phonons or spin–orbit coupling", "program": "dft", "known_error": "In our tests HSE06 left no gap in two magnets that are measured to have one of about 1 eV or more."}, "notes": ["The calculation keeps the crystal's symmetry, so it could miss a gap that needs orbitals or charges to order, or atoms to pair.", "Spin–orbit coupling, which is left out, can open a gap in a partly filled 4d or 5d shell.", "An atomic sphere holds only a third to three quarters of a 4d or 5d ion's spin.", "The remaining notes are on the crystal's structure and ground state.", "The magnetic orders were compared without spin–orbit coupling, which is strong on Ta, and can change which is lowest."], "caution": "The crystal's structure or ground state is in some doubt; see the notes after the results.", "structure": {"cell": {"a": 3.455, "c": 25.886}, "sites": [["Ta", "2b", "1/3", "2/3", 0], ["Ta", "2b", "1/3", "2/3", 0.2492], ["Se", "2a", 0, 0, 0.0642], ["Se", "2a", 0, 0, 0.4356], ["Se", "2b", "1/3", "2/3", 0.6849], ["Se", "2b", "1/3", "2/3", 0.8136]], "relaxed_in": "r²SCAN+rVV10", "starting_structure": "a calculated one from the Alexandria database"}, "values": {"band_gap_eV": 0.0, "sizes_of_the_largest_moments_within_atomic_spheres_μB": {"Ta": 0.44}}, "measured": ["Measured on Se2Ta (phase not stated): band gap 0 eV (a metal, no gap).", "Measured on TaSe2 (2H, P63/mmc): band gap 0 eV (a metal, no gap)."], "ground_state": {"method": "r²SCAN+rVV10", "program": "dft", "energy_above_hull_meV_per_atom": 0, "band_gap_eV": 0.0, "band_gap_with_spin_orbit_eV": 0.0, "magnetic_order": "ferromagnetic", "kind_of_order_is_decided_in_this_method": false}, "notes_on_the_results": {"notes": ["It isn't counted as a half-metal in HSE06: the minority spin has a gap of 0.56 eV, but the Fermi level lies at or beyond its upper edge.", "The remaining notes are on the crystal's structure and ground state.", "The crystal's relaxation moved far from the starting structure.", "The crystal's relaxation began in space group C222_1 with 12 atoms in the primitive cell, and didn't keep that symmetry, though it ended within 0.03 Å of some that it had lacked.", "The magnetic order is undecided, since the lowest states are too close to rank with confidence. DFT often gives a metal weak moments that the real one lacks, so this one's may not be real."]}, "run_times": {"this_property": ["HSE06 single point with band energies, 2 runs (12 atoms, 64 k-points, bands at 9 k-points, spin-polarised): 5.2 to 5.4 min each on 16 vCPUs (Intel Xeon).", "PBEsol+U single point, 4 runs (12 atoms, 21 k-points, spin-polarised): 26 to 40 s each on 4 vCPUs (Intel Xeon), summing to 2.2 min.", "PBEsol+U search for the lowest filling of the orbitals (12 atoms, 21 k-points, spin-polarised, light settings): 1.8 min on 4 vCPUs (Intel Xeon).", "Together these used 3.1 vCPU-hours."]}}